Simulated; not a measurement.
{"formula": "Ca3NiCu", "space_group": "P2_1/m", "property": "relaxed structure and formation energy", "method": {"name": "r²SCAN", "program": "dft", "known_error": "On magnetic metals in our tests, it missed measured formation enthalpies by 0.08 eV per atom and volumes by 2% on average. Its competing phases and elements may have used any of our builds. Put on one zero, their energies agreed within 0.13 meV per atom in nine of ten, but about one magnetic run in fifty ended in another state."}, "notes": ["A learned potential took the relaxation's first steps, and DFT finished it. No distortion of lower symmetry was looked for, except any that an order of spins or orbitals brings, so the crystal may be unstable against one.", "The hull is built from a list of measured and predicted phases of these elements, in the same method. Most of those were relaxed by a learned potential and then loosely by DFT, which in a few left the potential's cell as it was.", "In our tests the cohesive energies of 22 transition metals missed by 0.4 eV per atom on average, and a compound carries its elements' errors in proportion.", "The states at the Fermi level are averaged over about 0.1 eV.", "A label such as Ca1 counts that element's sites, in the structure's order.", "The formation energy is relative to fcc Ca, ferromagnetic fcc Ni and fcc Cu.", "Our list of phases has no other structure of this formula, so none was compared."], "caution": "Some of these results are doubtful; see the notes after them.", "structure": {"cell": {"a": 7.924, "b": 4.082, "c": 8.441, "beta": 109.45}, "sites": [["Ca", "2e", 0.092, 0.25, 0.2395], ["Ca", "2e", 0.303, 0.25, 0.923], ["Ca", "2e", 0.6521, 0.25, 0.4103], ["Ni", "2e", 0.0419, 0.25, 0.5601], ["Cu", "2e", 0.6335, 0.25, 0.8012]], "relaxed_in": "r²SCAN", "before_relaxation": {"source": "a calculated one from the Alexandria database", "space_group": "P2_1/m", "cell": {"a": 7.965, "b": 4.064, "c": 8.498, "beta": 109.03}, "sites": [["Ca", "2e", 0.0891, 0.25, 0.2402], ["Ca", "2e", 0.3041, 0.25, 0.9253], ["Ca", "2e", 0.6549, 0.25, 0.4107], ["Ni", "2e", 0.048, 0.25, 0.5681], ["Cu", "2e", 0.6315, 0.25, 0.7972]]}}, "values": {"formation_energy_eV_per_atom": -0.041, "energy_above_hull_meV_per_atom": 57, "cohesive_energy_eV_per_atom": 3.0, "band_gap_eV": 0.0, "states_at_fermi_level_per_eV_per_atom": 0.59, "unenhanced_sommerfeld_coefficient_mJ_per_K2_per_mol_of_atoms": 1.39, "density_g_per_cm3": 3.13, "volume_Å3_per_atom": 25.74, "magnetic_order": "antiferromagnetic", "kind_of_order_is_decided_in_this_method": false, "net_moment_μB_per_formula_unit": 0.0, "dimensions_of_bonding": 3, "is_polar": false, "nearest_neighbours_Å": {"Ni–Ni": 2.28, "Ca–Ni": 2.86, "Ca–Cu": 3.01}, "neighbours": {"Ca1": "3 Ni (1 at 2.86 and 2 at 3.06 Å), 2 Cu at 3.08 Å and 5 Ca (1 at 3.59, 2 at 3.60 and 2 at 3.61 Å)", "Ca2": "3 Cu (2 at 3.01 and 1 at 3.12 Å), 1 Ni at 3.07 Å and 7 Ca (5 at 3.59 and 2 at 3.60 Å)", "Ca3": "3 Ni (1 at 2.92 and 2 at 3.12 Å), 3 Cu (2 at 3.13 and 1 at 3.35 Å) and 4 Ca (2 at 3.59 and 2 at 3.61 Å)", "Ni": "2 Ni at 2.28 Å (127° apart) and 7 Ca at 2.86 to 3.12 Å", "Cu": "8 Ca at 3.01 to 3.35 Å"}, "lowest_mixture_of_other_formulas": [{"formula": "Ca3Ni2", "space_group": "C2/m", "share_of_atoms": 0.5, "formation_energy_eV_per_atom": -0.102, "structure_is_from": "our own calculations"}, {"formula": "Ca2Cu", "space_group": "Pnma", "share_of_atoms": 0.3, "formation_energy_eV_per_atom": -0.084, "structure_is_from": "the Materials Project"}, {"formula": "CaCu", "space_group": "P2_1/m", "share_of_atoms": 0.2, "formation_energy_eV_per_atom": -0.108, "structure_is_from": "the Materials Project"}], "energy_above_that_mixture_meV_per_atom": 57}, "notes_on_the_results": {"notes": ["The magnetic order is undecided, since the lowest states are too close to rank with confidence. DFT often gives a metal weak moments that the real one lacks, so this one's may not be real."]}, "run_times": {"relaxation_and_ground_state": ["The learned potential PET-OMat, first guess at the structure, which DFT may not use (10 atoms): 10 s on 4 vCPUs (AMD EPYC).", "r²SCAN single point, 2 runs (10 atoms): 16 s (140 k-points, light settings) and 35 s (36 k-points, spin-polarised) on 4 vCPUs (AMD EPYC).", "r²SCAN single point, 17 runs (spin-polarised): from 11 s (10 atoms, 140 k-points, light settings) to 2.0 min (20 atoms, 72 k-points, light settings) on 16 vCPUs, summing to 12 min.", "r²SCAN relaxation (10 atoms, 150 k-points, spin-polarised, 6 steps): 40 s on 16 vCPUs (AMD EPYC).", "r²SCAN single point with band energies (20 atoms, 180 k-points, bands at 118 k-points, spin-polarised): 1.9 min on 16 vCPUs (AMD EPYC).", "Together these used 4.1 vCPU-hours."]}}